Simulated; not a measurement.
{"formula": "Fr2SrP2O7", "space_group": "C2/c", "property": "electric field gradients and quadrupole couplings", "method": {"name": "r²SCAN", "program": "dft", "known_error": "In our tests on 74 crystals, 83 quadrupole couplings of various elements lay typically 10% from the measured ones, and within 25% four times in five, though small ones can be far off."}, "notes": ["The gradients are for atoms at rest. Vzz is the tensor's principal value of largest size. A coupling is the size of eQVzz/h, for the isotope's tabulated quadrupole moment Q (Stone, IAEA, INDC(NDS)-0833, 2021). A site's number counts its element's sites in the structure's order.", "We haven't compared a gradient at Fr with measurement, so the known error doesn't cover it.", "The values leave out spin–orbit coupling.", "The remaining notes are on the crystal's structure and ground state.", "Nearly all the compounds of Fr from which the hull is built are copies of like elements' compounds, so a missing competing phase is likelier than usual.", "The gap in r²SCAN is typically 20 to 30% too narrow, by our tests."], "caution": "Some of these results are doubtful; see the notes after them.", "values": {"sites": {"Fr": {"Vzz_1e21_V_per_m2": -16.5, "asymmetry": 0.9}, "Sr": {"Vzz_1e21_V_per_m2": 5.41, "asymmetry": 0.27, "isotope": "87Sr", "quadrupole_coupling_size_MHz": 39.9, "highest_NQR_line_MHz": 6.61}, "P": {"Vzz_1e21_V_per_m2": 6.72, "asymmetry": 0.04}, "O1": {"Vzz_1e21_V_per_m2": 13.5, "asymmetry": 0.29, "Vzz_axis": "at 19° to its shortest bond (to P)", "isotope": "17O", "quadrupole_coupling_size_MHz": 8.34, "highest_NQR_line_MHz": 2.46}, "O2": {"Vzz_1e21_V_per_m2": 8.45, "asymmetry": 0.16, "Vzz_axis": "towards a neighbouring P", "isotope": "17O", "quadrupole_coupling_size_MHz": 5.23, "highest_NQR_line_MHz": 1.56}, "O3": {"Vzz_1e21_V_per_m2": 8.54, "asymmetry": 0.19, "Vzz_axis": "towards a neighbouring P", "isotope": "17O", "quadrupole_coupling_size_MHz": 5.29, "highest_NQR_line_MHz": 1.57}, "O4": {"Vzz_1e21_V_per_m2": 8.39, "asymmetry": 0.1, "Vzz_axis": "towards a neighbouring P", "isotope": "17O", "quadrupole_coupling_size_MHz": 5.19, "highest_NQR_line_MHz": 1.56}}}, "structure": {"cell": {"a": 10.707, "b": 6.171, "c": 13.533, "beta": 106.21}, "sites": [["Fr", "8f", 0.1418, 0.2299, 0.6665], ["Sr", "4c", 0.25, 0.25, 0], ["P", "8f", 0.0376, 0.2645, 0.3689], ["O", "4e", 0, 0.1796, 0.25], ["O", "8f", 0.0917, 0.283, 0.1053], ["O", "8f", 0.108, 0.4805, 0.3741], ["O", "8f", 0.1229, 0.0807, 0.425]], "relaxed_in": "r²SCAN", "starting_structure": "a guess, made by putting other elements into another crystal's structure, with its cell estimated from like compounds, by learned potentials and a fit to DFT's volumes"}, "ground_state": {"method": "r²SCAN", "program": "dft", "energy_above_hull_meV_per_atom": 0, "magnetic_order": "none"}, "notes_on_the_results": {"notes": ["By Löwdin's projections, O1's p orbital along the axis of Vzz holds 1.48 electrons, and the two across it 1.83 each on average; O2's p orbital along the axis of Vzz holds 1.56 electrons, and the two across it 1.79 each on average; O3's p orbital along the axis of Vzz holds 1.56 electrons, and the two across it 1.79 each on average. These counts move charge from anions to cations, so they compare only between sites with like neighbours, and to about 0.03 electron. In our tests such counts followed large changes of a gradient, but not always those of about 10%.", "Where the asymmetry is near 1, Vzz's sign and axis say little."]}, "run_times": {"this_property": ["r²SCAN single point with electric field gradients (24 atoms, 100 k-points): 20 s on 16 vCPUs (Intel Xeon).", "r²SCAN single point (24 atoms, 100 k-points): 23 s on 16 vCPUs (Intel Xeon).", "Together these used 11 vCPU-minutes."]}}